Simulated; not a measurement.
{"material": "amorphous SiO₂/largely crystalline HfO₂ with an oxide layer of 50% Ba and 50% Bi", "family": "dipole layers between amorphous silica and largely crystalline hafnia", "design": {"dopant": "Ba", "codopant": "Bi", "share": 50}, "added_cations_1e14_per_cm2": {"Ba": 3.63, "Bi": 3.63}, "method": "Learned potentials made this structure. NEP89 quenched the two films, and PET-MAD relaxed them, and then, with every mass set to 25 u, melted the middle of the stack at 5000 K, held it at 3200 K for 4.5 ps, cooled it to 1400 K in 9 ps and then to 100 K, and relaxed it. r²SCAN at 500 eV (PAW, Γ point, dipole correction) then relaxed it for up to 12 steps, towards 0.12 eV/Å. Atoms tagged 0 stayed where the potentials put them, and those tagged 2 moved as one body. The undoped stacks' and crystalline oxides' values were calculated beforehand in the DFT code, with the same PAW files. A threshold shift is the vacuum step of a blank, which is the same stack with a layer of HfO₂, less this stack's.", "check_against_measurements": "This method missed its check: for six elements, differences between mean shifts were 0.32 V off, where 0.25 was allowed and predicting no change gives 0.44. That supports a large change's direction, and not its size. The other quantities are unchecked. No measured shift was compared for Ba. No measured shift was compared for Bi.", "limits": "There is no silicon channel, gate metal or fixed charge, and the layer was put at the interface by hand. The potentials have no explicit long-range electrostatics. PET-MAD's energies favour large dipoles more than r²SCAN's do, so it probably exaggerates differences between layers. The slab's free faces can set its gap. The melt's height is fixed by an assumed volume for each oxide, which the added thickness mostly repeats.", "note": "This is one small glass. Its step scatters from glass to glass by 0.6 to 1.2 V, depending on the layer, so only the mean of many is a prediction. A state's shares are as the DFT code divides it among the atoms, and another division would give other shares.", "zero_of_the_shifts": "The blank only adds HfO₂ to HfO₂, which should shift nothing, yet its vacuum step lies 0.26 ± 0.05 V from that of the stack with no layer, for an unknown cause. So the zero of these shifts is unsure by about that much, and those from the blank were mostly more negative than the measured ones.", "threshold_shift_of_all_cells_V": {"mean": -1.156, "standard_error": 0.077, "cells": 127, "mean_from_the_stack_with_no_layer": -0.893}, "r2SCAN": {"vacuum_step_hafnia_less_silica_eV": 0.478, "slab_gap_eV": 3.563, "highest_filled_state_shares": {"Si": 0.03, "O": 0.85, "Hf": 0.01, "Ba": 0.0, "Bi": 0.1}, "lowest_empty_state_shares": {"Si": 0.02, "O": 0.48, "Hf": 0.1, "Ba": 0.03, "Bi": 0.38}, "threshold_shift_V": -2.783, "largest_force_left_eV_per_angstrom": 0.503, "dopants": {"Ba": {"effective_coordination_number": 5.56, "oxygen_bond_angstrom": 2.743, "share_of_its_oxygens_on_Si": 0.61, "share_of_its_oxygens_on_Hf": 0.39}, "Bi": {"effective_coordination_number": 3.47, "oxygen_bond_angstrom": 2.168, "share_of_its_oxygens_on_Si": 0.38, "share_of_its_oxygens_on_Hf": 0.54}}, "Si_O_Si_bridges": 43, "oxygens_on_one_Si": 10, "O_O_bonds": 0}, "structure_from_the_learned_potentials": {"cell_angstrom": [10.5, 10.5, 30.0], "elements": "Si O Si Si Si O O Si O O Si O O O O O Si O Si O O O O Si O Si Si O O O O Si O O O Si Si Si O O O Si Si Si Si O Si O O O O O O Si O O Si O O O O O O O O O Si O O Si O O Hf Hf O O O O Hf O Hf O O O O O O O Hf O O O O Hf Hf O O O Hf Hf O O Hf Hf O O O Hf O O O O O O O Hf Hf O Hf O O O O O O O O Hf O Hf O Hf Hf O O Hf O Hf O Hf O Hf Hf O Ba Ba O O O Ba O O Ba O O Bi O O Bi Bi O Bi", "tags": "000101000001100001110101011000110100001110110110101011000011010011101011212221211122111211212222122122212211221122212211112211121211211221221111111111111111111111", "positions_angstrom": [[4.517, 4.554, 6.352], [3.075, 4.313, 7.045], [4.161, 9.939, 6.369], [6.689, 0.733, 12.461], [8.043, 7.101, 6.434], [4.156, 0.479, 10.416], [4.951, 3.144, 5.695], [3.866, 0.668, 8.85], [1.1, 3.578, 8.712], [8.564, 9.489, 8.8], [5.426, 1.963, 6.712], [9.868, 0.573, 10.647], [10.038, 2.219, 12.814], [9.339, 2.092, 8.44], [1.422, 2.11, 6.604], [8.844, 5.83, 5.838], [1.598, 0.598, 7.185], [6.102, 2.232, 12.222], [2.457, 4.922, 13.545], [7.294, 0.244, 10.963], [9.036, 8.365, 6.496], [5.103, 8.524, 10.553], [6.899, 2.22, 7.278], [9.088, 6.052, 14.114], [2.257, 0.732, 8.664], [4.947, 6.941, 10.978], [8.625, 10.051, 10.352], [7.51, 6.721, 7.932], [4.508, 1.939, 8.066], [8.569, 0.456, 6.543], [0.844, 7.763, 11.748], [10.024, 8.506, 12.358], [5.689, 4.797, 7.458], [3.752, 5.374, 20.841], [2.621, 10.382, 6.149], [6.006, 6.187, 8.231], [9.541, 4.578, 6.553], [8.461, 1.982, 7.059], [5.307, 10.249, 12.62], [5.628, 6.03, 9.791], [8.958, 8.697, 11.17], [9.264, 9.726, 7.333], [2.038, 3.469, 16.35], [2.407, 7.49, 12.068], [1.624, 3.633, 7.159], [1.711, 1.293, 11.719], [0.225, 0.893, 12.013], [5.227, 0.574, 5.897], [3.282, 6.679, 10.937], [0.638, 4.596, 6.294], [1.275, 4.304, 12.514], [5.017, 7.252, 7.51], [10.477, 10.004, 12.958], [4.387, 9.681, 11.429], [9.304, 4.631, 8.187], [4.519, 5.859, 5.361], [5.155, 7.275, 5.884], [0.322, 10.137, 7.378], [5.548, 6.657, 12.411], [2.161, 4.486, 15.052], [6.736, 7.377, 5.5], [10.201, 6.08, 15.24], [4.384, 8.617, 5.462], [4.37, 9.854, 8.008], [9.22, 7.584, 13.415], [9.934, 3.69, 10.662], [10.239, 3.761, 12.285], [8.979, 3.137, 6.037], [3.115, 8.97, 12.18], [10.008, 3.449, 9.072], [1.934, 1.916, 15.939], [7.555, 5.985, 14.663], [3.728, 2.923, 23.119], [2.077, 6.576, 20.443], [8.971, 1.512, 22.634], [3.73, 1.55, 24.594], [1.981, 4.04, 22.817], [3.734, 0.174, 20.668], [0.229, 2.926, 23.114], [7.218, 2.651, 20.996], [5.462, 1.269, 20.458], [3.802, 2.671, 20.965], [5.476, 1.512, 22.633], [3.726, 6.81, 24.564], [2.665, 5.668, 18.62], [0.244, 7.912, 20.933], [7.19, 0.145, 20.587], [1.983, 9.297, 22.805], [5.499, 6.594, 20.518], [3.566, 3.682, 17.109], [7.228, 4.371, 24.638], [1.952, 8.005, 18.992], [3.725, 4.368, 24.639], [0.231, 8.18, 23.085], [5.476, 5.518, 24.203], [8.977, 4.037, 22.822], [0.225, 0.158, 20.76], [3.734, 9.606, 24.623], [8.981, 0.256, 24.211], [0.253, 9.264, 19.233], [5.476, 4.038, 22.827], [0.23, 4.371, 24.632], [7.231, 8.177, 23.09], [3.761, 3.996, 19.318], [0.228, 6.81, 24.557], [5.474, 6.765, 22.611], [9.039, 10.428, 18.842], [9.004, 6.512, 20.524], [5.486, 9.295, 22.808], [1.98, 6.77, 22.607], [3.606, 8.977, 17.103], [2.425, 6.563, 13.412], [7.226, 1.552, 24.595], [0.232, 9.608, 24.623], [0.23, 1.552, 24.584], [8.971, 1.227, 20.47], [3.732, 8.178, 23.087], [7.226, 6.811, 24.566], [7.22, 3.949, 19.465], [5.469, 7.952, 19.031], [1.983, 2.903, 19.21], [8.869, 2.644, 18.949], [8.972, 6.767, 22.608], [7.235, 9.607, 24.629], [7.245, 5.38, 20.868], [5.56, 5.168, 18.977], [5.426, 10.484, 18.737], [1.98, 5.518, 24.196], [3.726, 7.94, 20.909], [7.226, 2.924, 23.12], [0.12, 2.671, 20.912], [7.175, 9.202, 19.038], [8.978, 5.518, 24.198], [0.357, 5.409, 20.368], [7.242, 7.915, 20.9], [5.483, 0.256, 24.212], [1.984, 1.514, 22.632], [0.067, 3.836, 19.101], [8.981, 9.295, 22.806], [1.984, 0.256, 24.209], [5.516, 2.688, 18.947], [1.966, 1.328, 20.498], [3.742, 9.228, 19.17], [7.465, 8.829, 16.986], [4.374, 1.106, 16.492], [6.286, 8.292, 14.437], [4.382, 6.478, 15.8], [5.538, 3.395, 15.004], [9.244, 4.824, 12.985], [10.075, 0.541, 15.789], [8.988, 7.895, 19.08], [3.811, 4.3, 12.908], [3.073, 3.064, 10.821], [8.824, 5.155, 18.876], [1.934, 0.031, 18.887], [5.504, 4.918, 16.48], [0.724, 3.936, 17.193], [0.076, 8.808, 17.069], [6.042, 4.202, 13.143], [2.522, 7.172, 16.818], [7.535, 0.332, 13.745], [9.064, 7.288, 16.936]]}, "structure_after_r2SCAN": {"cell_angstrom": [10.5, 10.5, 30.0], "elements": "Si O Si Si Si O O Si O O Si O O O O O Si O Si O O O O Si O Si Si O O O O Si O O O Si Si Si O O O Si Si Si Si O Si O O O O O O Si O O Si O O O O O O O O O Si O O Si O O Hf Hf O O O O Hf O Hf O O O O O O O Hf O O O O Hf Hf O O O Hf Hf O O Hf Hf O O O Hf O O O O O O O Hf Hf O Hf O O O O O O O O Hf O Hf O Hf Hf O O Hf O Hf O Hf O Hf Hf O Ba Ba O O O Ba O O Ba O O Bi O O Bi Bi O Bi", "tags": "000101000001100001110101011000110100001110110110101011000011010011101011212221211122111211212222122122212211221122212211112211121211211221221111111111111111111111", "positions_angstrom": [[4.517, 4.554, 6.352], [3.075, 4.313, 7.045], [4.161, 9.939, 6.369], [6.564, 0.89, 12.341], [8.043, 7.101, 6.434], [4.18, 0.506, 10.392], [4.951, 3.144, 5.695], [3.866, 0.668, 8.85], [1.1, 3.578, 8.712], [8.564, 9.489, 8.8], [5.426, 1.963, 6.712], [9.89, 0.511, 10.638], [10.13, 2.165, 12.808], [9.339, 2.092, 8.44], [1.422, 2.11, 6.604], [8.844, 5.83, 5.838], [1.598, 0.598, 7.185], [5.902, 2.31, 11.925], [2.643, 5.03, 13.378], [7.302, 0.283, 10.946], [9.036, 8.365, 6.496], [5.151, 8.593, 10.476], [6.899, 2.22, 7.278], [9.287, 5.904, 14.024], [2.257, 0.732, 8.664], [4.978, 7.025, 10.919], [8.616, 10.03, 10.375], [7.51, 6.721, 7.932], [4.508, 1.939, 8.066], [8.569, 0.456, 6.543], [0.863, 7.801, 11.451], [10.12, 8.468, 12.283], [5.689, 4.797, 7.458], [4.776, 5.741, 20.438], [2.621, 10.382, 6.149], [6.006, 6.187, 8.231], [9.541, 4.578, 6.553], [8.461, 1.982, 7.059], [5.296, 10.286, 12.572], [5.678, 6.05, 9.792], [8.881, 8.681, 11.258], [9.264, 9.726, 7.333], [3.022, 3.614, 16.076], [2.408, 7.548, 11.857], [1.624, 3.633, 7.159], [1.751, 1.242, 11.66], [0.278, 0.834, 11.99], [5.227, 0.574, 5.897], [3.331, 6.761, 10.762], [0.638, 4.596, 6.294], [1.378, 4.236, 12.574], [5.017, 7.252, 7.51], [10.558, 9.939, 12.887], [4.401, 9.707, 11.384], [9.304, 4.631, 8.187], [4.519, 5.859, 5.361], [5.155, 7.275, 5.884], [0.322, 10.137, 7.378], [5.574, 6.79, 12.362], [2.837, 4.799, 14.938], [6.736, 7.377, 5.5], [10.286, 5.504, 15.159], [4.384, 8.617, 5.462], [4.37, 9.854, 8.008], [9.616, 7.476, 13.452], [10.014, 3.613, 10.654], [10.345, 3.696, 12.273], [8.979, 3.137, 6.037], [3.092, 9.017, 12.045], [10.008, 3.449, 9.072], [3.023, 2.14, 15.435], [7.699, 6.063, 14.387], [4.771, 3.287, 22.751], [3.097, 6.916, 20.102], [10.014, 1.876, 22.266], [4.773, 1.915, 24.226], [3.024, 4.405, 22.449], [4.784, 0.518, 20.286], [1.272, 3.29, 22.747], [8.266, 3.015, 20.626], [6.5, 1.638, 20.091], [4.889, 3.022, 20.603], [6.52, 1.876, 22.265], [4.769, 7.175, 24.197], [3.509, 5.917, 18.261], [1.254, 8.286, 20.546], [8.209, 0.497, 20.267], [3.026, 9.662, 22.437], [6.525, 6.928, 20.148], [4.48, 3.868, 16.833], [8.272, 4.736, 24.27], [3.002, 8.336, 18.618], [4.768, 4.733, 24.272], [1.275, 8.545, 22.718], [6.52, 5.883, 23.835], [10.02, 4.402, 22.455], [1.276, 0.531, 20.404], [4.778, 9.971, 24.256], [10.024, 0.62, 23.843], [1.316, 9.628, 18.898], [6.52, 4.403, 22.46], [1.274, 4.735, 24.264], [8.274, 8.542, 22.722], [4.793, 4.318, 18.946], [1.271, 7.175, 24.189], [6.517, 7.13, 22.243], [10.055, 10.742, 18.546], [10.039, 6.862, 20.138], [6.529, 9.66, 22.44], [3.024, 7.135, 22.239], [4.692, 9.206, 16.706], [2.408, 6.642, 13.202], [8.269, 1.917, 24.227], [1.276, 9.973, 24.256], [1.274, 1.916, 24.217], [9.99, 1.58, 20.145], [4.776, 8.542, 22.719], [8.269, 7.175, 24.198], [8.25, 4.309, 19.094], [6.51, 8.3, 18.68], [3.006, 3.279, 19.001], [9.902, 2.94, 18.573], [10.016, 7.131, 22.24], [8.278, 9.972, 24.261], [8.276, 5.744, 20.497], [6.586, 5.53, 18.604], [6.485, 10.824, 18.372], [3.023, 5.883, 23.828], [4.756, 8.302, 20.529], [8.269, 3.289, 22.752], [1.091, 3.037, 20.573], [8.189, 9.569, 18.744], [10.021, 5.883, 23.83], [1.379, 5.773, 20.096], [8.329, 8.284, 20.496], [6.527, 0.621, 23.844], [3.028, 1.879, 22.264], [1.082, 4.176, 18.835], [10.024, 9.66, 22.438], [3.027, 0.621, 23.842], [6.569, 3.041, 18.58], [3.032, 1.654, 20.162], [4.806, 9.574, 18.782], [8.418, 9.235, 16.644], [5.462, 1.358, 15.908], [6.662, 8.519, 14.452], [5.306, 6.64, 15.7], [6.024, 3.688, 14.539], [9.274, 4.786, 12.78], [11.078, 1.375, 16.105], [10.05, 8.172, 18.576], [3.937, 4.481, 12.574], [3.142, 2.994, 10.79], [9.89, 5.469, 18.56], [2.971, 0.387, 18.519], [6.543, 5.055, 16.055], [1.639, 3.758, 16.933], [1.155, 9.393, 16.746], [6.178, 4.404, 12.642], [3.488, 7.422, 16.548], [7.289, 0.714, 13.737], [10.112, 7.995, 16.435]]}, "run_times": ["melt and quench of 2 cells with the learned potential PET-MAD, 64 runs (162 atoms): 2,281 to 5,493 s each on 4 vCPUs (AMD EPYC, Intel Xeon).", "r²SCAN relaxation, 128 runs (162 atoms): 98 to 1,058 s each on 16 vCPUs (AMD EPYC, Intel Xeon).", "HSE06 single point, 4 runs (162 atoms): 398 to 1,083 s each on 16 vCPUs (AMD EPYC, Intel Xeon)."]}